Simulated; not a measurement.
{"formula": "BiTeI", "space_group": "P3m1", "property": "the gap's shift by zero-point motion and by warming, and its slope", "method": {"name": "the gap with temperature, starting from the crystal as relaxed in r²SCAN+rVV10", "program": "VASP 6.6.1; our DFT code; the learned potential PET-OMAD", "settings": {"functional": "r2SCAN"}, "run_in": "r²SCAN", "in_general": "Second-order perturbation theory (Allen, Heine and Cardona, non-adiabatic) shifts the ground state's band edges by PBEsol's or r²SCAN's harmonic phonons, corrected for long polar waves. Thermal expansion comes from a learned potential, which relaxes the crystal itself, and its effect from the ground state's method. Anharmonicity, spin–orbit coupling and excitons are omitted. PBE's zero-point shifts mostly lie within 25% of measured ones (Miglio and others, 2020), and slopes are usually too gentle. A run that names no functional takes r²SCAN where the tool allows that for the crystal, and otherwise PBEsol. In our tests on 15 crystals, r²SCAN's zero-point shifts were 40% over measured ones at the median. PBEsol's shifts are ABINIT's or Quantum ESPRESSO 7.5's, with our own pseudopotentials. r²SCAN's are VASP's, from displaced supercells. Our scripts join the sums and work out α, the expansion, supercells' force constants and, outside ABINIT, the longest waves.", "caveats": ["It is sometimes given in P3, a subgroup of this structure's P3m1."]}, "structure": {"cell": {"a": 4.357, "c": 7.012}, "sites": [["Bi", "1a", 0, 0, 0], ["Te", "1b", "1/3", "2/3", 0.2426], ["I", "1c", "2/3", "1/3", 0.7005]], "relaxed_in": "r²SCAN+rVV10", "starting_structure": "a calculated one from the Materials Project"}, "values": {"zero-point_shift_of_the_gap_with_r²SCAN's_phonons_in_meV": null, "shift_of_the_gap_at_300_K_from_the_static_crystal's_with_r²SCAN's_phonons_in_meV": null, "change_of_the_gap_with_temperature_near_300_K_with_r²SCAN's_phonons_in_meV/K": null, "change_of_the_gap_with_temperature_near_300_K_at_a_fixed_lattice_with_r²SCAN's_phonons_in_meV/K": -0.417, "zero-point_shift_of_the_gap_at_a_fixed_lattice_with_r²SCAN's_phonons_in_meV": -49, "shift_of_the_gap_at_300_K_at_a_fixed_lattice_with_r²SCAN's_phonons_in_meV": -152, "band_gap_at_300_K_with_r²SCAN's_phonons_in_eV": null, "Fröhlich_coupling_α_of_the_more_strongly_coupled_carrier_with_r²SCAN's_phonons": 1.7}, "notes_on_the_results": {"notes": ["The gap with temperature, by the non-adiabatic theory of Allen, Heine and Cardona in VASP, with r²SCAN's electrons and harmonic phonons in the ground state's own cell. Between the ground state's band edges this calculation has a gap of 1.49 eV.", "At a fixed lattice, zero-point motion moves the valence edge (at a point near k = (0.04, 0.02, 0.49)) by +27 meV and the conduction edge (at A) by −23, and so the gap by −49. At 300 K these are +65, −87 and −152 meV.", "For comparison, the long-range field of polar phonons alone would bind a hole by 23 meV (α = 1.7, with ⟨√m⟩² = 1 electron masses), and an electron by 14 meV (α = 1, with ⟨√m⟩² = 0.37 electron masses). That is Fröhlich's αħω, with ε∞ = 10.5, ε₀ = 25.6 and a mean polar phonon of 13 meV. The Born charges and ε∞ are by perturbation theory in our DFT code, with r²SCAN.", "The phonons' mean energy is 10 meV. The atoms' root mean square displacements along one axis at 0 and 300 K are, in pm: Te 4.2 and 12.7; I 4.7 and 13.8; Bi 3.9 and 13.0.", "The thermal expansion is by the quasi-harmonic approximation to first order, in the learned potential PET-OMAD, on a structure that the potential relaxed and DFT didn't. Put on the ground state's own cell, it changes the volume by +0.31% at 0 K and +2.44% at 300 K, by which temperature it has changed a by +0.75% and c by +0.93%. In r²SCAN+rVV10 that moves the gap by −2 and +8 meV, with a slope of +0.019 meV/K near 300 K. That expansion may be far off, as the learned potential that gives it has no dispersion, which layers, chains and molecules need.", "At a fixed lattice, the gap changes by −0.417 meV/K near 300 K. With the expansion's −2 and +8 meV, its shifts at 0 and 300 K would be −52 and −144 meV, with a slope of −0.398 meV/K, but those totals count as no value.", "The phonons were calculated in one supercell, of 54 atoms and with one wave vector for its electrons, and interpolated to a mesh of 32×32×16, with a correction for longer polar waves. Halving that mesh moves the shifts at 0 and 300 K by 8 and 5 meV, and the slope by 0.05 meV/K. The sum's broadening, of 20 meV, makes the polar phonons' part of the slope a tenth or two too steep. The interpolation has the atoms' dipoles but not their quadrupoles, which overstates the piezoelectric coupling to sound, and can steepen the gap's fall by a few hundredths of a meV/K. The valence edge's shift was taken 0.04 Å⁻¹ from it, at the nearest point that the sums' meshes hold, which makes it less sure. Spin–orbit coupling is left out, which with Te, I and Bi can change an edge and its shift."]}, "run_times": {"this_calculation": ["Our DFT code, r²SCAN single point (3 atoms, 144 k-points): 7 s on 4 vCPUs (Intel Xeon).", "Our DFT code, r²SCAN DFPT permittivity and Born charges with their ground state (3 atoms, 144 k-points, 144-point k-mesh for the field's response in a reduced basis): 2.9 min on 4 vCPUs (Intel Xeon).", "The learned potential PET-OMAD, relaxation, and quasi-harmonic phonons in supercells (3-atom unit cell): 31 s on 4 vCPUs (AMD EPYC).", "Our DFT code, r²SCAN+rVV10 single point, 4 runs (3 atoms, 450 k-points): 12 to 50 s each on 4 vCPUs (Intel Xeon), summing to 1.9 min.", "Our DFT code, r²SCAN+rVV10 single point with band energies, 5 runs (3 atoms): from 10 s to 24 s (both of those: 108 k-points, bands at 47 k-points) on 4 vCPUs (Intel Xeon), summing to 90 s."]}}